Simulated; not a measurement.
{"formula": "SrRu2GeN", "space_group": "Cmcm", "property": "relaxed structure and formation energy", "method": {"name": "r²SCAN", "program": "dft", "known_error": "On compounds other than oxides and halides in our tests, it missed measured formation enthalpies by 0.06 eV per atom and volumes by 1.6% on average. Its competing phases and elements may have used any of our builds. Put on one zero, their energies agreed within 0.13 meV per atom in nine of ten, but about one magnetic run in fifty ended in another state."}, "notes": ["A learned potential took the relaxation's first steps, and DFT finished it. No distortion of lower symmetry was looked for, except any that an order of spins or orbitals brings, so the crystal may be unstable against one.", "The hull is built from a list of measured and predicted phases of these elements, in the same method. Most of those were relaxed by a learned potential and then loosely by DFT, which in a few left the potential's cell as it was.", "In our tests the cohesive energies of 22 transition metals missed by 0.4 eV per atom on average, and a compound carries its elements' errors in proportion.", "The states at the Fermi level are averaged over about 0.1 eV.", "The formation energy is relative to fcc Sr (ferromagnetic in r²SCAN, unlike the real metal; the moments lower that metal by about 8 meV per Sr atom), hcp Ru, diamond Ge and N₂ molecules.", "Our list of phases has no other structure of this formula, so none was compared."], "values": {"formation_energy_eV_per_atom": -0.495, "energy_above_hull_meV_per_atom": 0, "cohesive_energy_eV_per_atom": 5.11, "band_gap_eV": 0.0, "states_at_fermi_level_per_eV_per_atom": 0.53, "unenhanced_sommerfeld_coefficient_mJ_per_K2_per_mol_of_atoms": 1.26, "density_g_per_cm3": 7.7, "volume_Å3_per_atom": 16.24, "magnetic_order": "none", "dimensions_of_bonding": 3, "is_polar": false, "nearest_neighbours_Å": {"Ru–N": 1.85, "Ru–Ge": 2.54, "Sr–N": 2.75}, "neighbours": {"Sr": "4 N at 2.75 Å, 3 Ge (1 at 3.10 and 2 at 3.19 Å) and 10 Ru (4 at 3.25, 4 at 3.38 and 2 at 3.57 Å)", "Ru": "1 N at 1.85 Å, 3 Ge (1 at 2.54 and 2 at 2.56 Å), 3 Ru (1 at 2.86 and 2 at 2.92 Å) and 5 Sr (2 at 3.25, 2 at 3.38 and 1 at 3.57 Å)", "Ge": "6 Ru (2 at 2.54 and 4 at 2.56 Å) and 3 Sr (1 at 3.10 and 2 at 3.19 Å)", "N": "2 Ru at 1.85 Å (180° apart) and 4 Sr at 2.75 Å [NRu₂Sr₄ octahedron, uneven bonds]"}, "shortest_distances_of_other_pairs_Å": {"Sr–Sr": 3.81, "Ge–Ge": 3.96}, "lowest_mixture_of_other_formulas": [{"formula": "Sr2Ru2Ge2N", "space_group": "C2/m", "share_of_atoms": 0.467, "formation_energy_eV_per_atom": -0.639, "structure_is_from": "Alexandria"}, {"formula": "SrGeN2", "space_group": "C2/c", "share_of_atoms": 0.267, "formation_energy_eV_per_atom": -0.735, "structure_is_from": "Alexandria"}, {"formula": "Ru", "share_of_atoms": 0.267}], "energy_above_that_mixture_meV_per_atom": -1}, "structure": {"cell": {"a": 3.957, "b": 11.209, "c": 7.323}, "sites": [["Sr", "4c", 0, 0.4531, 0.25], ["Ru", "8f", 0, 0.1611, 0.0547], ["Ge", "4c", 0, 0.7297, 0.25], ["N", "4a", 0, 0, 0]], "relaxed_in": "r²SCAN", "before_relaxation": {"source": "a calculated one from the Alexandria database", "space_group": "Cmcm", "cell": {"a": 4, "b": 11.283, "c": 7.375}, "sites": [["Sr", "4c", 0, 0.4528, 0.25], ["Ru", "8f", 0, 0.1611, 0.0562], ["Ge", "4c", 0, 0.7303, 0.25], ["N", "4a", 0, 0, 0]]}}, "notes_on_the_results": {"notes": ["Through its 4 N, Sr shares edges with 4 Sr, and corners with 4 Sr (Sr–N–Sr 180°). That count leaves out Ru and Ge.", "No lower state came from starting with parallel or opposed spins."]}, "run_times": {"relaxation_and_ground_state": ["The learned potential PET-MAD, first guess at the structure, which DFT may not use (10 atoms): 13 s on 4 vCPUs (AMD EPYC).", "r²SCAN single point, 9 runs (10 atoms): from 10 s (240 k-points, light settings) to 35 s (240 k-points, spin-polarised, light settings) on 4 vCPUs (AMD EPYC), summing to 2.9 min.", "r²SCAN single point, 3 runs (spin-polarised, light settings): from 10 s (10 atoms, 240 k-points) to 21 s (20 atoms, 120 k-points) on 16 vCPUs (AMD EPYC), summing to 43 s.", "r²SCAN relaxation (10 atoms, 240 k-points, 6 steps): 13 s on 16 vCPUs (AMD EPYC).", "r²SCAN single point with band energies (10 atoms, 300 k-points, bands at 244 k-points): 14 s on 16 vCPUs (AMD EPYC).", "Together these used 31 vCPU-minutes."]}}